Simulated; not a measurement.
{"formula": "CoCr2O4", "space_group": "Fd-3m", "property": "relaxed structure and ground state", "method": {"name": "B3LYP", "program": "dft", "in_general": "The crystal is relaxed with density functional theory in a plane-wave PAW code, using B3LYP, a hybrid functional that was fitted to molecules, with a fifth of exact exchange, with spin. DFT starts from a learned potential's guess (PET-MAD or PET-OMat) where that lies near the starting structure, and from the starting structure too where the guess goes far. A few collinear magnetic orders are tried wherever a moment survives, and the relaxation keeps the starting symmetry unless such an order lowers it. All this is at 0 K, for perfectly ordered crystals, without zero-point energy, spin–orbit coupling, a Hubbard U or long-range dispersion forces. Here r²SCAN relaxes each crystal first and searches its magnetic orders. B3LYP then relaxes it again on a coarser k-mesh, and its energy is corrected to the usual mesh by the change that r²SCAN shows between the two. In HSE06, where we tested it, that leaves an error of about 2 meV per atom in an insulator, and up to 20 in a metal. Where both functionals give a crystal no moments and a gap of over 0.15 eV, and r²SCAN shows that the coarser mesh displaces its structure, that is corrected in the same way.", "caveats": ["The hcp Co that was compared keeps the crystal's symmetry. In our tests in HSE06, a state of its d orbitals with lower symmetry lay up to 0.11 eV per atom below that, though still above fcc Co."]}, "notes": ["The hcp Co that was compared keeps the crystal's symmetry. In our tests in HSE06, a state of its d orbitals with lower symmetry lay up to 0.11 eV per atom below that, though still above fcc Co."], "values": {"volume_Å3_per_atom": 10.59, "density_g_per_cm3": 5.08, "formation_energy_eV_per_atom": -2.297, "band_gap_eV": 3.99, "least_direct_gap_eV": 4.0, "magnetic_order": "ferrimagnetic", "net_spin_moment_μB_per_formula_unit": 3.0, "largest_atomic_spin_moment_μB": 2.48}, "structure": {"origin_choice": 2, "cell": {"a": 8.401}, "sites": [["Co", "8a", 0.125, 0.125, 0.125], ["Cr", "16d", 0.5, 0.5, 0.5], ["O", "32e", 0.2622, 0.2622, 0.2622]], "relaxed_in": "B3LYP", "starting_structure": "a measured one from the Crystallography Open Database", "before_relaxation": {"space_group": "Fd-3m", "origin_choice": 2, "cell": {"a": 8.335}, "sites": [["Co", "8a", 0.125, 0.125, 0.125], ["Cr", "16d", 0.5, 0.5, 0.5], ["O", "32e", 0.261, 0.261, 0.261]]}}, "measured": ["Measured at an unlisted temperature: a = 8.335 Å (Polyhedron, 1986; COD 9013147). The relaxed volume is 2.4% larger. In the measured cell, the relaxed fractional coordinates put every atom within 0.02 Å of its measured place."], "notes_on_the_results": {"notes": ["Relaxed CoCr₂O₄: space group Fd-3m, 14 atoms in the primitive cell, 10.59 Å³ per atom, 5.08 g/cm³", "Neighbours: Co has 4 O at 2.00 Å [CoO₄ tetrahedron]. Cr has 6 O at 2.00 Å [CrO₆ octahedron, angles 84 to 96°]. O has 1 Co at 2.00 Å and 3 Cr at 2.00 Å. The shortest Cr–Cr distance is 2.97 Å, Co–Cr 3.48 Å and Co–Co 3.64 Å.", "Formation energy: −2.297 eV per atom, from ferromagnetic fcc Co (space group Fm-3m; B3LYP puts this form 191 meV per atom lower than hcp Co), antiferromagnetic bcc Cr (space group Im-3m) and O₂ molecules.", "Magnetism: ferrimagnetic, with a net moment of 3.00 μB per formula unit (μ₀M = 0.472 T). Spins are parallel out to 2.97 Å, and opposed in all of the Co–Cr pairs at 3.48 Å and in none of the Co–Co pairs at 3.64 Å. The moments within atomic spheres, whose radii are about 0.4 of each atom's shortest bond and so grow with it, are Co −2.48, Cr 2.46 μB. r²SCAN searched the magnetic orders from 11 collinear starts, and its best with opposed spins was then relaxed in B3LYP, as were parallel spins. In B3LYP it lies 55 meV per Co or Cr atom below them. In r²SCAN itself, the best order with opposed spins lies 83 meV per Co or Cr atom below parallel spins.", "r²SCAN had relaxed the crystal to 10.26 Å³ per atom.", "Band gap (B3LYP): 3.99 eV, indirect, from a point near k = (0.81, 0.33, 0.05) to a point near k = (0.9, 0, 0). At their nearest, the two edges' k-points lie 0.26 Å⁻¹ apart. Both edges belong to the majority spin. The least direct gap within one spin is 4.00 eV, at a point near k = (0.9, 0, 0). On this structure r²SCAN's gap is 1.71 eV, and its least direct gap within one spin is 1.72 eV. Here k is in the reciprocal axes of the conventional cell."]}, "run_times": {"this_calculation": ["r²SCAN single point, 17 runs: from 8 s (14 atoms, 4×4×4 k-mesh, spin-polarised) to 39 s (14 atoms, 4×4×4 k-mesh, spin-polarised, light settings) on 4 vCPUs, summing to 4.7 min.", "r²SCAN single point (28 atoms, 32 k-points, spin-polarised, light settings): 17 s on 16 vCPUs (Intel Xeon).", "r²SCAN relaxation, 3 runs (14 atoms, 4×4×4 k-mesh, spin-polarised): from 45 s (5 steps) to 68 s (4 steps) on 4 vCPUs, summing to 2.6 min.", "B3LYP single point, 4 runs (14 atoms, 4×4×4 k-mesh, spin-polarised): 31 to 70 s each on 16 vCPUs, summing to 3.0 min.", "PBEsol+U single point, 4 runs (14 atoms, 16 k-points, spin-polarised): 4 to 10 s each on 4 vCPUs, summing to 24 s.", "PBEsol+U search for the lowest filling of the orbitals, 2 runs (14 atoms, 16 k-points, spin-polarised, light settings): 10 to 21 s each on 4 vCPUs.", "B3LYP relaxation, 2 runs (14 atoms, 4×4×4 k-mesh, spin-polarised): 2.3 min (5 steps) and 3.9 min (6 steps) on 16 vCPUs.", "r²SCAN single point with band energies (14 atoms, 7×7×7 k-mesh, bands at 34 k-points, spin-polarised): 7 s on 16 vCPUs (AMD EPYC).", "r²SCAN single point with band energies, 2 runs (14 atoms, 7×7×7 k-mesh, spin-polarised): 17 s (bands at 6 k-points) and 22 s (bands at 20 k-points) on 4 vCPUs (AMD EPYC).", "B3LYP single point with band energies (14 atoms, 4×4×4 k-mesh, bands at 3 k-points, spin-polarised): 56 s on 16 vCPUs (AMD EPYC).", "Together these used 3.4 vCPU-hours."]}}